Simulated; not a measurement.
{"formula": "LaLu0.25Rh0.75O3", "space_group": "Pnma", "property": "random alloy", "of": {"alloy": "LaLu1-xRhxO3", "x": 0.75}, "method": {"name": "r²SCAN on a special quasirandom cell of 120 atoms, at 0 K and without the entropy of mixing; the gap is HSE06's without spin–orbit coupling, self-consistent on one k-point, plus what a dense mesh adds in the end members, and with degenerate band edges averaged", "program": "The DFT code, and icet 4.0 for the arrangement", "known_error": "In our tests on 13 compounds of Ru, Rh or Os without moments, to which it gave under 2.3 eV, HSE06's gap was always wider than the measured one, by 0.35 eV on average; in 15 alloys, mostly of tetrahedral semiconductors, its bowing was 0.2 eV off on average."}, "notes": ["A point with no name holds a band edge of an end member, and in the alloy may lie on a valley's slope.", "In our tests two codes' mixing energies differed by up to 1.3 meV per atom, which here would be 0.03 eV in the interaction parameter.", "The distances are means over each shared site's 6 nearest atoms.", "The formation energy is relative to double hcp La, hcp Lu (ferromagnetic in r²SCAN, unlike the real metal; the moments lower that metal by about 25 meV per Lu atom), fcc Rh and O₂ molecules.", "Coordinates of k are in the reciprocal axes of the conventional cell."], "structure": {"cell": {"a": 5.806, "b": 8.007, "c": 5.599}, "sites": [["La", "4c", 0.0575, 0.25, 0.4857], [{"Lu": 0.25, "Rh": 0.75}, "4a", 0, 0, 0], ["O", "4c", 0.4704, 0.25, 0.5995], ["O", "8d", 0.2016, 0.5513, 0.6977]], "relaxed_in": "r²SCAN", "starting_structure": "one between the relaxed LaLuO3 and LaRhO3, both begun in the structure of LaLuO3, which is a calculated one from the Materials Project"}, "values": {"band_gap_eV": 2.4, "band_gap_with_spin_orbit_eV": 2.38, "gap_type": "direct", "valence_top_at": "Γ", "conduction_bottom_at": "Γ", "gaps_to_the_conduction_edge_at_other_points_eV": {"near k = (0.38, 0, 0.35)": 2.48, "zone-boundary point k = (0.5, 0, 0.5)": 2.49}, "bowing_at_this_x_eV": 4.24, "bowing_with_spin_orbit_eV": 4.02, "end_members_gaps_in_this_structure_eV": {"LaLuO3": 6.37, "LaRhO3": 2.13}, "mixing_energy_meV_per_atom": 9.7, "interaction_parameter_eV_per_shared_site": 0.258, "formation_energy_eV_per_atom": -2.728, "density_g_per_cm3": 7.86, "volume_Å3_per_atom": 13.01, "volume_above_vegards_law_percent": -0.2, "mean_nearest_neighbour_distances_Å": {"Lu–O": 2.16, "Rh–O": 2.07}}, "ground_state": {"method": "r²SCAN", "program": "dft", "energy_above_hull_meV_per_atom": 10}, "notes_on_the_results": {"notes": ["The gap with spin–orbit coupling is HSE06's, less the 0.02 eV that the coupling takes from r²SCAN's gap in this cell.", "The structure is the supercell's average, in LaLuO3's symmetry, and the atoms lie up to 0.26 Å from its sites. A learned potential took the relaxation's first steps, and DFT finished it."]}, "run_times": {"this_property": ["r²SCAN single point, 2 runs (20 atoms): 12 s (36 k-points, spin-polarised) and 17 s (144 k-points) on 4 vCPUs (AMD EPYC).", "r²SCAN relaxation (20 atoms, 36 k-points, 6 steps): 9 s on 16 vCPUs (AMD EPYC).", "r²SCAN single point with band energies (20 atoms, 36 k-points, bands at 72 k-points): 15 s on 16 vCPUs (AMD EPYC).", "r²SCAN single point with band energies (20 atoms, 36 k-points, bands at 4 k-points): 35 s on 4 vCPUs (Intel Xeon).", "The learned potential PET-MAD, first guess at the structure, which DFT may not use (20 atoms): 13 s on 4 vCPUs (Intel Xeon).", "r²SCAN single point, 7 runs (20 atoms): from 19 s (48 k-points) to 48 s (192 k-points) on 4 vCPUs, summing to 3.8 min.", "r²SCAN relaxation, 2 runs: 9 s (20 atoms, 72 k-points, 5 steps) and 2.4 min (120 atoms, 2×2×2 k-mesh, 6 steps) on 16 vCPUs (Intel Xeon).", "r²SCAN relaxation, 2 runs (20 atoms): 20 s (36 k-points, 2 steps) and 26 s (24 k-points, 6 steps) on 4 vCPUs (Intel Xeon).", "r²SCAN single point with band energies, 2 runs: 13 s (20 atoms, 96 k-points, bands at 116 k-points) and 34 s (120 atoms, 1 k-point, bands at 4 k-points) on 16 vCPUs (Intel Xeon).", "r²SCAN single point with band energies, 3 runs (20 atoms): from 11 s (6 k-points, bands at 3 k-points) to 20 s (96 k-points, bands at 5 k-points) on 4 vCPUs (Intel Xeon), summing to 42 s.", "The learned potential PET-MAD, relaxations of the shaken end members, with the choice of their supercell (120 atoms): 52 s on 4 vCPUs (Intel Xeon).", "HSE06 single point with band energies, 4 runs (20 atoms, bands at 3 k-points): from 39 s (24 k-points) to 70 s (6 k-points) on 16 vCPUs (Intel Xeon), summing to 3.5 min.", "icet and the learned potential PET-MAD, search for a special quasirandom structure, and its relaxation to start DFT from (120 atoms): 52 s on 4 vCPUs (Intel Xeon).", "r²SCAN+SOC single point with band energies, 2 runs (20 atoms, 6 k-points, bands at 3 k-points): 30 to 32 s each on 4 vCPUs (Intel Xeon).", "r²SCAN+SOC single point with band energies (120 atoms, 1 k-point, bands at 1 k-point): 94 s on 16 vCPUs (Intel Xeon).", "HSE06 single point with unfolded bands (120 atoms, 1 k-point, bands at 3 k-points): 34 min on 16 vCPUs (Intel Xeon).", "Together these used 12 vCPU-hours.", "Its runs, timed or not, include those on its pure end members."]}}